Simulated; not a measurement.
{"formula": "ZnGa2O4", "space_group": "Fd-3m", "property": "the elastic constants, and the bulk, shear and Young's moduli", "method": {"name": "small strains, starting from the crystal as relaxed in BEEF-vdW", "program": "VASP 6.6.1", "run_in": "BEEF-vdW", "as_run": ["VASP strained the relaxed crystal, in BEEF-vdW."], "in_general": "The cell is strained slightly along each independent direction, its atoms are relaxed, and the elastic constants are read from the stresses, in the ground state's own method and magnetic order. The moduli are Hill's means for a dense polycrystal at 0 K. They say how a perfect crystal gives at first, and nothing of when it yields or breaks. Our DFT code, VASP or ABINIT gives the forces and stresses, and our own scripts fit the constants to them. Outside our DFT code they also relax the atoms, and they correct VASP's stress for its cutoff."}, "notes": ["VASP strained the relaxed crystal, in BEEF-vdW."], "structure": {"origin_choice": 2, "cell": {"a": 8.485}, "sites": [["Zn", "8a", 0.125, 0.125, 0.125], ["Ga", "16d", 0.5, 0.5, 0.5], ["O", "32e", 0.2617, 0.2617, 0.2617]], "relaxed_in": "BEEF-vdW", "starting_structure": "a calculated one from the Materials Project"}, "values": {"bulk_modulus_in_GPa": 161, "shear_modulus_in_GPa": 77, "Young's_modulus_in_GPa": 199}, "notes_on_the_results": {"notes": ["Elastic constants in GPa (atoms relaxed under strains of about 1%): C₁₁ = 224, C₁₂ = 129, C₄₄ = 107.", "A polycrystal, by Hill's mean: bulk modulus 161 GPa, shear modulus 76.7 GPa, Young's modulus 199 GPa, Poisson's ratio 0.29."]}, "run_times": {"this_calculation": ["The learned potential PET-OMat, finite-difference Hessian to precondition DFT's relaxation, 2 runs (14 atoms): 9 s each on 4 vCPUs (AMD EPYC).", "VASP, BEEF-vdW relaxation in a fixed cell for the elastic constants, 2 runs (14 atoms, 5×5×5 k-mesh, 2 steps): 2.5 to 3.4 min each on 16 vCPUs.", "Together these used 94 vCPU-minutes."]}}